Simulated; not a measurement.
{"formula": "KCeTe4", "space_group": "P4/nbm", "property": "relaxed structure and formation energy", "method": {"name": "r²SCAN+rVV10", "program": "dft"}, "notes": ["A learned potential took the relaxation's first steps, and DFT finished it. No distortion of lower symmetry was looked for, except any that an order of spins or orbitals brings, so the crystal may be unstable against one.", "The hull is built from a list of measured and predicted phases of these elements, in the same method. Most of those were relaxed by a learned potential and then loosely by DFT, which in a few left the potential's cell as it was.", "The formation energy is relative to bcc K, fcc Ce and trigonal Te.", "Our list of phases has no other structure of this formula, so none was compared.", "r²SCAN leaves the 4f electron of trivalent Ce at the Fermi level, which can make an insulator a metal. A partly filled 4f shell has several states in r²SCAN, and a calculation can end in one that is up to 0.1 eV per atom above the lowest.", "Beside the open 4f shell of trivalent Ce, Eu or Yb, the gap in r²SCAN+rVV10 usually opens at the 4f levels, and was 4 to 8 times too narrow in our tests on five oxides.", "r²SCAN+rVV10 can choose the wrong magnetic order, or give one to a crystal that really has none.", "The moment on Ce is the spin alone, without the orbital moment, which opposes the spin and is usually larger."], "caution": "Some of these results are doubtful; see the notes after them.", "structure": {"origin_choice": 2, "cell": {"a": 6.948, "c": 8.696}, "sites": [["K", "2a", 0.25, 0.25, 0], ["Ce", "2b", 0.25, 0.25, 0.5], ["Te", "8m", 0.1079, 0.8921, 0.2801]], "relaxed_in": "r²SCAN+rVV10", "before_relaxation": {"source": "a calculated one from the Open Quantum Materials Database", "space_group": "P4/nbm", "origin_choice": 2, "cell": {"a": 6.995, "c": 9.029}, "sites": [["K", "2a", 0.25, 0.25, 0], ["Ce", "2b", 0.25, 0.25, 0.5], ["Te", "8m", 0.1071, 0.8929, 0.2828]]}}, "values": {"formation_energy_eV_per_atom": -1.126, "energy_above_hull_meV_per_atom": 8, "cohesive_energy_eV_per_atom": 3.67, "band_gap_eV": 0.59, "gap_is_direct": false, "least_direct_gap_eV": 0.73, "density_g_per_cm3": 5.46, "volume_Å3_per_atom": 34.98, "magnetic_order": "ferromagnetic", "kind_of_order_is_decided_in_this_method": false, "net_moment_μB_per_formula_unit": 1.0, "dimensions_of_bonding": 3, "is_polar": false, "nearest_neighbours_Å": {"Te–Te": 2.79, "Ce–Te": 3.29, "K–Te": 3.62}, "neighbours": {"K": "8 Te at 3.62 Å", "Ce": "8 Te at 3.29 Å [CeTe₈ square antiprism]", "Te": "1 Te at 2.79 Å, 2 Ce at 3.29 Å and 2 K at 3.62 Å"}, "lowest_mixture_of_other_formulas": [{"formula": "CeTe3", "space_group": "Cmcm", "share_of_atoms": 0.533, "formation_energy_eV_per_atom": -1.173, "structure_is_from": "the Materials Project"}, {"formula": "K2Te3", "space_group": "Pnma", "share_of_atoms": 0.333, "formation_energy_eV_per_atom": -0.858, "structure_is_from": "the Materials Project"}, {"formula": "KCeTe2", "space_group": "R-3m", "share_of_atoms": 0.133, "formation_energy_eV_per_atom": -1.666, "structure_is_by_analogy": true}], "energy_above_that_mixture_meV_per_atom": 8}, "notes_on_the_results": {"notes": ["Through its 8 Te, Ce shares edges with 4 Ce. That count leaves out K.", "The relaxed crystal is itself among the listed phases, one built by analogy with a form of KNdTe₄.", "The magnetic order is undecided, since the lowest states are too close to rank with confidence.", "The band gap is indirect, from Z to a point near k = (0.46, 0, 0.48). Both edges of the gap belong to the majority spin. The least direct gap within one spin lies at Z. The calculation leaves out spin–orbit coupling, which may narrow or close its gap. In our tests on 257 tellurides, it took 0.2 eV off the gap in the median, and up to 0.6. Here k is in the reciprocal axes of the conventional cell.", "Its bands and formation energy have no values with spin–orbit coupling, since the further runs for that didn't find the crystal's magnetic state again. In r²SCAN+rVV10 their gaps are 0.55 eV with it and 0.17 eV without it, on their own k-mesh."], "on_the_method": {"known_error": "On compounds with a large volume per atom in our tests, it missed measured formation enthalpies by 0.06 eV per atom and volumes by 1.7% on average. Its competing phases and elements may have used any of our builds. Put on one zero, their energies agreed within 0.13 meV per atom in nine of ten, but about one magnetic run in fifty ended in another state."}}, "run_times": {"relaxation_and_ground_state": ["The learned potential PET-MAD, first guess at the structure, which DFT may not use (12 atoms): 10 s on 4 vCPUs (AMD EPYC).", "r²SCAN+rVV10 single point, 4 runs (12 atoms, spin-polarised): from 55 s (64 k-points, light settings) to 3.4 min (54 k-points, light settings) on 4 vCPUs (Intel Xeon), summing to 8.2 min.", "r²SCAN+rVV10 single point, 9 runs (spin-polarised): from 38 s (24 atoms, 32 k-points, light settings) to 25 min (24 atoms, 4×4×4 k-mesh) on 16 vCPUs, summing to 36 min.", "r²SCAN+rVV10 relaxation, 2 runs (spin-polarised): 70 s (12 atoms, 96 k-points, 7 steps) and 4.4 min (24 atoms, 4×4×4 k-mesh, 2 steps) on 16 vCPUs.", "r²SCAN+rVV10 single point (12 atoms, 54 k-points, light settings): 10 s on 4 vCPUs (Intel Xeon).", "r²SCAN+rVV10 single point with band energies, 4 runs (12 atoms, spin-polarised): from 32 s (36 k-points, bands at 15 k-points) to 85 s (128 k-points, bands at 18 k-points) on 16 vCPUs (Intel Xeon), summing to 4.4 min.", "r²SCAN+rVV10+SOC single point with band energies (12 atoms, 36 k-points, bands at 15 k-points): 4.7 min on 16 vCPUs (Intel Xeon).", "Together these used 14 vCPU-hours."]}}